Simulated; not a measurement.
{"formula": "NaPbRhF6", "space_group": "P4_2nm", "property": "spin–orbit splittings at the band edges", "method": {"name": "r²SCAN with spin–orbit coupling", "program": "dft", "known_error": "In our tests on 11 semiconductors with no atom heavier than tellurium, r²SCAN's split-off energies were typically 5% under the measured ones (in Carrier and Wei, arXiv:cond-mat/0403409), while its gaps are usually too narrow, and its spin splittings have had only one test against measurement (Sakano et al., arXiv:1205.3005)."}, "notes": ["The bands, and so the gap, were made self-consistent with spin–orbit coupling, with no atom moved.", "Coordinates of k are in the reciprocal axes of the conventional cell.", "The remaining notes are on the crystal's structure and ground state.", "In our tests on compounds of Rh, Ir, Pd, Pt or Au with oxygen or a halogen, the gap in r²SCAN was typically 30 to 50% narrower than HSE06's, which may itself be too wide.", "With spin–orbit coupling a gap in r²SCAN is usually too narrow, so it needn't be nearer the real one than the gap without."], "values": {"r²SCAN_gap_without_the_coupling_eV": 2.37, "r²SCAN_gap_with_the_coupling_eV": 2.19, "valence_top_at": "near k = (0.21, 0, 0)", "conduction_bottom_at": "near k = (0.33, 0.33, 0.5)", "valence_spin_splitting_meV": 93, "conduction_spin_splitting_meV": 110}, "structure": {"cell": {"a": 5.181, "c": 10.435}, "sites": [["Na", "2a", 0, 0, 0], ["Pb", "2a", 0, 0, 0.3291], ["Rh", "2a", 0, 0, 0.6654], ["F", "4c", 0.1742, 0.1742, 0.8115], ["F", "4c", 0.1875, 0.1875, 0.527], ["F", "4c", 0.2284, 0.2284, 0.1607]], "relaxed_in": "r²SCAN", "starting_structure": "a calculated one from the Alexandria database"}, "ground_state": {"method": "r²SCAN", "program": "dft", "energy_above_hull_meV_per_atom": 42, "magnetic_order": "none"}, "notes_on_the_results": {"notes": ["Without the coupling, neither edge is a threefold level that lies clear of the other bands, so no split-off energy is given.", "Spins at the valence edge: the band's two branches lie 93 meV apart. The edge is a valley away from the k-points at which time reversal makes them meet, so it has no linear coefficient. Of such points the band comes nearest to the edge at Γ, 25 meV lower, near which its branches part by 2αk, with α of 0.20 eV Å across [0 0 1] and next to nothing along it.", "Spins at the conduction edge: the band's two branches lie 113 meV apart. The edge is a valley away from the k-points at which time reversal makes them meet, so it has no linear coefficient. Of such points the band comes nearest to the edge at A, 94 meV higher, near which its branches part by 2αk, with α of 0.20 eV Å across [0 0 1] and next to nothing along it."]}, "run_times": {"this_property": ["r²SCAN+SOC single point with band energies (18 atoms, 75 k-points, with a search for the band edges over many further k-points): 47 s on 16 vCPUs (Intel Xeon)."]}}